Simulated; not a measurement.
{"formula": "Ag2InSe3", "space_group": "Fdd2", "property": "orbital make-up of the electronic states", "method": {"name": "r²SCAN+rVV10, with Löwdin's projections of the states", "program": "our DFT code", "known_error": "In our tests on 61 crystals, our DFT code and VASP agreed within 0.05 eV on a centre and 1 point on a share nine times in ten, but another choice of orbitals often changes a share by 10 to 60% of itself, and typically moves a centre by 0.1 eV, or by 0.3 for an early metal's d and 0.7 for a metal's p."}, "notes": ["Our DFT code projects the states on free atoms' orbitals, made orthogonal by Löwdin's method, and our own script averages over energy, so counts and shares are approximate.", "A shell's centre is the mean energy of the middle 80% of its filled states, over all its element's atoms, and its marks are the means around their 10% and 90% points. Its count includes its share of the bonds, so a formally empty shell has one too.", "Energies are from the Fermi level, and states are counted down to −12 eV, or −17 for In 5s, In 5p and Se 4p. A shell may have gaps between its marks, so its centre is a mean and needn't be a level. Weight in a distant band can pull a mark far out, and the centre too.", "Densities of states are of both spins, and are converged to about 5%, except beside narrow peaks and in dips. Those at the Fermi level are averaged over about 0.1 eV, so beside a steep edge they take in its tail.", "The rest of the states lies in shells that aren't named, such as most elements' outer s, or in no orbital, as between the atoms. Most metals' empty p shells aren't projected on, so their neighbours' counts and shares take in part of that weight.", "These states are calculated without spin–orbit coupling, which would split In 5p and Se 4p."], "values": {"filled_shells": {"Ag 4d": {"electrons_per_atom": 9.7, "centre_eV": -3.61, "lower_mark_eV": -4.6, "upper_mark_eV": -1.6}, "In 5s": {"electrons_per_atom": 1.0, "centre_eV": -6.15, "lower_mark_eV": -12.8, "upper_mark_eV": -2.9}, "In 5p": {"electrons_per_atom": 1.6, "centre_eV": null, "lower_mark_eV": null, "upper_mark_eV": -1.4}, "Se 4p": {"electrons_per_atom": 4.7, "centre_eV": -2.67, "lower_mark_eV": -5.0, "upper_mark_eV": -0.5}}, "states_at_the_fermi_level_per_eV_per_atom": 0.46, "mean_states_per_eV_per_atom_in_ranges_from_the_fermi_level": {"−1.5 to 0 eV": 0.76, "−0.3 to 0 eV": 0.58, "0 to 0.3 eV": 0.43, "0 to 1.5 eV": 0.11}, "shares_at_the_fermi_level_percent": {"Se 4p": 71, "Ag 4d": 24, "In 5p": 1, "the rest": 4}, "states_at_the_fermi_level_per_eV_per_atom_of_its_element": {"Ag 4d": 0.33, "In 5s": 0.01, "In 5p": 0.039, "Se 4p": 0.65}}, "structure": {"cell": {"a": 8.464, "b": 25.432, "c": 11.949}, "sites": [["Ag", "8a", 0, 0, 0], ["Ag", "8a", 0, 0, 0.4973], ["Ag", "16b", 0.0029, 0.1667, 0.4935], ["In", "16b", 0.0112, 0.3325, 0.4964], ["Se", "16b", 0.0013, 0.2503, 0.8716], ["Se", "16b", 0.005, 0.4163, 0.3693], ["Se", "16b", 0.0074, 0.4172, 0.8742]], "relaxed_in": "r²SCAN+rVV10", "starting_structure": "a calculated one from the Alexandria database"}, "ground_state": {"method": "r²SCAN+rVV10", "program": "our DFT code", "energy_above_hull_meV_per_atom": 70, "magnetic_order": "none"}, "notes_on_the_results": {"notes": ["Part of In 5p lies far down, among the s bands, which pull its lower mark down to −12.8 eV, and can pull its centre too, which comes out at −5.31 eV, so neither is given as a value.", "Within 1.5 eV of the Fermi level the density of states, per eV and atom and averaged over about 0.1 eV, is highest (0.92) at −1.10 eV. Unaveraged, it is under 0.002, as in a gap or a very light band, from about +0.57 to +1.17 eV."]}, "run_times": {"this_property": ["Our DFT code, r²SCAN+rVV10 single point with density of states (24 atoms, 6×6×6 k-mesh, 10×10×10 k-mesh for the density of states): 8.8 min on 16 vCPUs (Intel Xeon)."]}}